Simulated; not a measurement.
{"formula": "La2RhIrSn4", "space_group": "Amm2", "property": "optical response and colour of a metal", "method": {"name": "r²SCAN", "program": "dft", "known_error": "In our tests on 21 metals, its reflectance near 633 nm missed the measured one by 4 percentage points in the median, but by 19 to 28 in copper, TiN and AuAl₂, and in an earlier test by 38 in VN."}, "notes": ["The spectrum is that of independent particles, without local fields or spin–orbit coupling. The free electrons' damping isn't calculated, but taken as 0.1 eV. The transitions between bands are smeared by 0.1 eV, and their lifetimes, which would smooth peaks and dips, are left out.", "A reflectance is a flat surface's at normal incidence, and the colour is that of its mirror reflection in daylight. They and ε are means over polarisations. The film is free-standing and has that mean ε, and the sunlight is AM1.5G. The sphere is far smaller than the wavelength, and a value for a range is a mean over photon energy. The dip is the lowest clear local minimum from 390 to 750 nm, and its place is only rough.", "r²SCAN misplaces the f levels of La, so the transitions from or to them are unreliable.", "The lowest plasmon is taken as the first energy at which ε₁ rises through zero with an ε₂ under 2, or under 5 if that zero is sharp. The strongest peak of energy loss can lie far higher. Over 8 eV ε₁ often grazes zero, so the plasmon can be many eV wide, and another zero could have counted. Its energy hasn't been tested against measurement."], "structure": {"cell": {"a": 4.622, "b": 4.568, "c": 18.937}, "sites": [["La", "2a", 0, 0, 0], ["La", "2b", 0.5, 0, 0.226], ["Rh", "2a", 0, 0, 0.7925], ["Ir", "2b", 0.5, 0, 0.4352], ["Sn", "2a", 0, 0, 0.3637], ["Sn", "2a", 0, 0, 0.6579], ["Sn", "2b", 0.5, 0, 0.5702], ["Sn", "2b", 0.5, 0, 0.8619]], "relaxed_in": "r²SCAN", "starting_structure": "a calculated one from the Open Quantum Materials Database"}, "values": {"unscreened_plasma_energy_of_free_electrons_eV": 4.28, "least_unscreened_plasma_energy_over_polarisations_eV": 2.34, "polarisation_of_plasmon_and_onset": "along a", "lowest_plasmon_eV": 13.5, "interband_onset_eV": null, "reflectance_percent": {"450 nm": 39, "550 nm": 45, "633 nm": 48, "650 nm": 48}, "permittivity_at_633_nm": {"ε1": 1.4, "ε2": 16}, "dip_in_reflectance": {"wavelength_nm": 440, "reflectance_percent": 38}, "interband_ε2": {"0.5 eV": 39, "0.75 eV": 27, "1 eV": 19, "1.25 eV": 17, "1.5 eV": 14, "2 eV": 15, "3 eV": 11, "5 eV": 9.6}, "colour_CIELAB": {"L*": 73, "a*": 1, "b*": 7, "C*": 7}, "sunlight_absorbed_by_an_opaque_piece_percent": 48, "daylight_through_a_10_nm_film_percent": 33, "width_of_hyperbolic_range_eV": 0.0, "absorption_of_a_small_sphere_in_water_um2_per_um3": {"400 to 700 nm": 17, "700 to 1350 nm": 8.2}, "mean_interband_ε2_from_800_to_2500_nm": 22}, "ground_state": {"method": "r²SCAN", "program": "dft", "energy_above_hull_meV_per_atom": 9, "magnetic_order": "none"}, "notes_on_the_results": {"notes": ["The free electrons' plasma energy is 4.28 eV (5.3 along a, 4.7 along b and 2.3 along c). The plasmon is given for light polarised along a, where the crystal conducts best. That polarisation's ε₁ first rises through zero at 1.53 eV, but with an ε₂ of 12 that is too damped to count as a plasmon. The lowest zero that is sharp, or has little loss, is the plasmon at 13.50 eV.", "Up to 8 eV, the mean ε₂ of the transitions between bands has a local peak of 13 at 3.2 eV. For light polarised along a, the ε₂ of the transitions between bands is already over 1 at 0.3 eV, the lowest energy that is looked at, so no onset is given. A clear window, in which it stays under 1 just above the plasmon, is looked for only where the plasmon lies under 5 eV.", "At 633 nm, depending on the polarisation, it reflects 50% along a, 45% along b and 50% along c, a contrast of 5 points.", "The absorption of a small sphere of it in water has no strong, clear peak between 0.5 and 5 eV, but rises to 52 μm² per μm³ by 5 eV. The sphere's plasmon needs ε₁ near −3.5 and a small ε₂.", "From 3.43 eV to 4.93 eV, ε₁ is negative for one polarisation and positive for another, and that is the widest of several such stretches. But to count as hyperbolic it has to be larger in size than ε₂ in both, and no such range is 0.05 eV wide. Within that stretch it comes nearest at 4.18 eV, where ε is 0.17 + 11i along a, 2.7 + 9.6i along b and −3.1 + 11i along c."]}, "run_times": {"this_property": ["r²SCAN single point with independent-particle optics (8 atoms, 320 k-points, 160-point k-mesh for the optics, 148 bands, k·p interpolation between the k-points): 2.0 min on 4 vCPUs (AMD EPYC)."]}}